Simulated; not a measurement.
{"property": "adsorption energy", "adsorbate": "N2", "adsorbate_name": "nitrogen", "adsorbate_formula": "N2", "surface": "bare anatase TiO₂(101)", "series": ["Adsorption of light diatomic gases on bare anatase TiO₂(101), changing the molecule", "Adsorption of N2 on bare oxides, changing the oxide"], "definition": "The energy of the slab with one adsorbate, less those of the relaxed clean slab and the free adsorbate, so that a negative one means binding. It has no zero-point, thermal or spin–orbit term.", "method": "Plane-wave PAW DFT, with a dipole correction and Gaussian smearing of 0.01 eV, extrapolated to none. r²SCAN+rVV10 relaxed the slabs at a cutoff of 570 eV with the Γ point. rev-vdW-DF2, RPBE-D3, HSE06-D3 and ωB97M-V are self-consistent single points on those structures, at 510 eV (570 for ωB97M-V). D3 is the dftd3 library's, with zero damping for RPBE and Becke–Johnson damping for HSE06. The free adsorbate is in a box, at Γ. The DFT code's cutoffs are the middle of a smooth edge, and its single points have its search for lower electronic states. The slab's runs have no spin, and that with the adsorbate was tested for a magnetic state.", "slab": "The slab was cut from the bulk crystal, with 4 corrugated layers, of which the lowest is held. Its back is bare and relaxed. Its cell has 96 O and 48 Ti, and one adsorbate on one side, which is 0.86 per nm².", "search": "The learned potential PET-MAD with D3 proposed poses from 80 starts and 24 further moves. DFT took a few steps in 4 trials, and went on to relax 4. The search was for the whole molecule, and didn't look for its reactions, whose products may lie much lower. Starts were put in contact, so a barrier may lie between the gas and a structure here.", "known_errors": "Against 25 measured energies of small molecules on bare MgO, TiO₂ and ZnO, r²SCAN+rVV10 passed our check. It missed them by 0.12 eV on average (20% of their mean), always binding too strongly, and changes between like cases by 0.08 eV (23%). The other methods' errors in the energies were 9% in rev-vdW-DF2, 17% in RPBE-D3, 24% in HSE06-D3 and 19% in ωB97M-V. In 76 adsorptions of molecules on silicon and, less often, its oxide and nitride, mostly weak ones, the mean differences from our values corrected to CCSD(T) were 8% (0.05 eV) for r²SCAN+rVV10, 10% for rev-vdW-DF2, 12% for ωB97M-V, 15% for RPBE-D3 and 17% for HSE06-D3. In 70 random cases, two searches that were at least as thorough as this one differed by over 0.05 eV in five (by up to 1.2 eV, or about 50%), and in a sixth only one of them found a minimum with the molecule whole. So a lower structure is missed in a few per cent or more. In 25 cases, 1.3 to 2 times the area moved the energy by 0.02 eV on average (1%), and 0.19 at most. In 27 cases on nine crystalline faces, a slab half as thick again moved it by 0.01 eV on average (1%) and 0.08 at most, but on rutile TiO₂(110) the thickness moved it by up to 0.3 eV (12%).", "adsorption_energy_eV": {"r²SCAN+rVV10": -0.34, "rev-vdW-DF2": -0.27, "RPBE-D3": -0.22, "HSE06-D3": -0.32, "ωB97M-V": -0.33}, "agreement": "The 5 functionals agree on the sign. They span 0.12 eV, or 35% of r²SCAN+rVV10's value.", "in_r²SCAN+rVV10": {"geometry": {"about": "A bond here is a distance within 0.4 Å of the sum of two covalent radii, or 0.3 Å with H.", "binding": "1 of its N is bonded to 1 Ti of the surface.", "bonds_to_the_surface": {"adsorbate N to surface Ti (which had bonds to 5 O)": {"ang": [2.51], "bond_index_ICOBI": [0.15]}}, "height_of_its_lowest_N_over_the_outermost_O_ang": 1.46, "its_most_changed_bonds_free_and_adsorbed_ang": {"N–N": [[1.092, 1.091]]}, "largest_move_in_the_slab_but_for_H_ang": {"Ti": 0.06}, "shortest_distance_to_its_periodic_images_ang": 9.75}, "parts_of_the_energy_eV": {"straining_the_slab": 0.03, "straining_the_adsorbate": 0.0, "joining_the_two_in_those_shapes": -0.37}, "rVV10's_term_within_the_whole_eV": -0.12, "bader_charges_e": {"net_on_the_adsorbate's_atoms": 0.01, "at_its_closest_bonds_before_and_after": {"adsorbate N": [0.0, -0.09], "surface Ti (which had bonds to 5 O)": [2.29, 2.31]}}, "dipole_of_the_free_adsorbate_debye": 0.0, "shift_of_the_vacuum_level_on_adsorption_eV": -0.19, "vibrations": {"about": "Harmonic and unscaled. The slab is fixed but for atoms bonded to the adsorbate (unless 6.5 or more times as heavy as their partner), so some modes are partly the slab's. The zero-point change is with all of it fixed. The adsorbed list has only modes with over 12% of their kinetic energy on the adsorbate. Modes against the surface are rough, and those under 100 cm⁻¹ aren't listed.", "free_per_cm": [2430], "adsorbed_per_cm": [2439, 212, 186, 124], "change_of_zero_point_energy_on_adsorption_eV": 0.04}, "structure": {"about": "In Å, from the slab's nearest atom, with z along the outward normal.", "cell_ang": [[11.325, 0.0, 0.0], [0.0, 10.247, 0.0], [0.0, 0.0, 30.0]], "adsorbate": ["N 0.00 -1.61 3.22", "N 0.00 -1.07 2.27"], "nearest_atoms_of_the_slab": ["Ti 0.00 0.00 0.00", "O 1.90 -0.50 0.15", "O -1.90 -0.50 0.15", "O 0.00 -1.94 -0.61", "O 0.00 1.62 0.84", "O 1.88 -3.51 0.81", "O -1.88 -3.51 0.81", "Ti 1.89 -2.34 -0.61", "Ti -1.89 -2.34 -0.61", "O 0.00 0.95 -1.53"]}}, "orbital_levels_from_the_vacuum_eV": {"about": "A thin slab's edges differ from a thick crystal's, and may be those of either face. An empty level within 1.2 eV of the vacuum is left out.", "r²SCAN+rVV10": {"clean_slab_over_the_whole_zone": {"highest_filled": -7.73, "lowest_empty": -4.96}, "free_adsorbate": {"highest_filled": -10.7, "lowest_empty": -1.54}, "clean_slab_on_the_mesh": {"highest_filled": -7.85, "lowest_empty": -4.96}, "with_the_adsorbate_on_the_mesh": {"highest_filled": -7.66, "lowest_empty": -4.77, "shares_of_those_on_the_adsorbate": [0.0, 0.0]}}, "HSE06": {"clean_slab_over_the_whole_zone": {"highest_filled": -8.46, "lowest_empty": -4.55}, "free_adsorbate": {"highest_filled": -11.78}, "clean_slab_on_the_mesh": {"highest_filled": -8.58, "lowest_empty": -4.55}, "with_the_adsorbate_on_the_mesh": {"highest_filled": -8.38, "lowest_empty": -4.35, "shares_of_those_on_the_adsorbate": [0.0, 0.0]}}}, "runs_below": "They are those on the slab with its adsorbate, and any that ran out of memory. The references' had like inputs, and are left out with their warnings. The first steps were stopped after six on purpose, which the DFT code can call a failure.", "run_times": ["search for poses with the learned potential PET-MAD-S 1.6.0 and D3 (146 atoms): 1,591 s on 16 vCPUs (AMD EPYC).", "r²SCAN+rVV10 first steps from several poses in the DFT code (146 atoms): 497 s on 8 vCPUs (AMD EPYC).", "r²SCAN+rVV10 relaxation, 4 runs (146 atoms): 55 to 419 s each on 8 vCPUs (AMD EPYC).", "r²SCAN+rVV10 forces at displaced structures, for vibrations, in the DFT code (146 atoms): 683 s on 8 vCPUs (AMD EPYC).", "r²SCAN+rVV10 single point (146 atoms): 602 s on 8 vCPUs (AMD EPYC).", "rev-vdW-DF2 and RPBE single points (146 atoms): 60 s on 8 vCPUs (AMD EPYC).", "HSE06 single point (146 atoms): 17 s on one H200.", "ωB97M-V single point (146 atoms): 32 s on one H200."]}